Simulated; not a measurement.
{"formula": "CaPt2AuO6", "space_group": "Cmmm", "property": "relaxed structure and formation energy", "method": {"name": "r²SCAN", "program": "our DFT code", "known_error": "On oxides and halides in our tests, it missed measured formation enthalpies by 0.07 eV per atom and volumes by 1% on average. Its competing phases and elements may have used any of our builds. Put on one zero, their energies agreed within 0.13 meV per atom in nine of ten, but about one magnetic run in fifty ended in another state."}, "notes": ["A learned potential took the relaxation's first steps, and DFT finished it. No distortion of lower symmetry was looked for, except any that an order of spins or orbitals brings, so the crystal may be unstable against one.", "The values with spin–orbit coupling rest on a further run, with no atom moved. All the others leave it out. In our tests on six compounds, our DFT code and VASP differed by 0.01 eV per atom on average in the coupling's effect on the formation energy.", "The hull is built from a list of measured and predicted phases of these elements, in the same method. Most of those were relaxed by a learned potential and then loosely by DFT, which in a few left the potential's cell as it was.", "In our tests the cohesive energies of 22 transition metals missed by 0.4 eV per atom on average, and a compound carries its elements' errors in proportion.", "The states at the Fermi level are averaged over about 0.1 eV.", "A label such as O1 counts that element's sites, in the structure's order.", "The formation energy is relative to fcc Ca, fcc Pt, fcc Au and O₂ molecules.", "Our list of phases has no other structure of this formula, so none was compared."], "values": {"formation_energy_eV_per_atom": -1.089, "energy_above_hull_meV_per_atom": 58, "cohesive_energy_eV_per_atom": 4.48, "band_gap_eV": 0.0, "states_at_fermi_level_per_eV_per_atom": 0.23, "unenhanced_sommerfeld_coefficient_mJ_per_K2_per_mol_of_atoms": 0.54, "density_g_per_cm3": 9.75, "volume_Å3_per_atom": 12.32, "magnetic_order": "none", "formation_energy_with_spin_orbit_eV_per_atom": -1.11, "band_gap_with_spin_orbit_eV": 0.0, "states_at_fermi_level_with_spin_orbit_per_eV_per_atom": 0.27, "dimensions_of_bonding": 3, "is_polar": false, "nearest_neighbours_Å": {"Au–O": 2.02, "Pt–O": 2.02, "Ca–O": 2.34}, "neighbours": {"Ca": "8 O (4 at 2.34 and 4 at 2.53 Å) [distorted CaO₈ cube]", "Pt": "6 O (2 at 2.02 and 4 at 2.07 Å) [PtO₆ octahedron, angles 73 to 107°]", "Au": "4 O at 2.02 Å [AuO₄ square, angles 86 to 94°]", "O1": "2 Pt at 2.02 Å (126° apart) and 2 Ca at 2.34 Å", "O2": "1 Au at 2.02 Å, 2 Pt at 2.07 Å and 1 Ca at 2.53 Å"}, "shortest_distances_of_other_pairs_Å": {"Ca–Ca": 3.33, "Pt–Pt": 3.33, "Au–Au": 3.33, "Ca–Pt": 3.55, "Pt–Au": 3.55, "Ca–Au": 3.61}, "lowest_mixture_of_other_formulas": [{"formula": "CaPt3O6", "space_group": "Cmmm", "share_of_atoms": 0.5, "formation_energy_eV_per_atom": -1.242, "structure_is_by_analogy": true}, {"formula": "CaAu2O4", "space_group": "I4_1/a", "share_of_atoms": 0.35, "formation_energy_eV_per_atom": -1.237, "structure_is_from": "the Materials Project"}, {"formula": "PtO2", "space_group": "Pnnm", "share_of_atoms": 0.15, "formation_energy_eV_per_atom": -0.625, "structure_is_from": "the Materials Project"}], "energy_above_that_mixture_meV_per_atom": 58}, "structure": {"cell": {"a": 7.213, "b": 10.245, "c": 3.334}, "sites": [["Ca", "2a", 0, 0, 0], ["Pt", "4f", 0.25, 0.25, 0.5], ["Au", "2b", 0.5, 0, 0], ["O", "4j", 0, 0.1605, 0.5], ["O", "8p", 0.2056, 0.3661, 0]], "relaxed_in": "r²SCAN", "before_relaxation": {"source": "a calculated one, made by putting other elements into a structure from the Materials Project or the Crystallography Open Database and relaxing it with the learned potential PET-OMat", "space_group": "Cmmm", "cell": {"a": 7.357, "b": 10.377, "c": 3.307}, "sites": [["Ca", "2a", 0, 0, 0], ["Pt", "4f", 0.25, 0.25, 0.5], ["Au", "2b", 0.5, 0, 0], ["O", "4j", 0, 0.1622, 0.5], ["O", "8p", 0.2092, 0.3674, 0]]}}, "notes_on_the_results": {"notes": ["Through its 8 O, Ca shares edges with 2 Ca, 8 Pt and 2 Au. Through its 6 O, Pt shares edges with 4 Ca and 2 Pt, and corners with 2 Pt (Pt–O–Pt 126°) and 4 Au. Through its 4 O, Au shares edges with 2 Ca, and corners with 8 Pt.", "No lower state came from starting with parallel or opposed spins."]}, "run_times": {"relaxation_and_ground_state": ["The learned potential PET-MAD, first guess at the structure, which DFT may not use (10 atoms): 13 s on 4 vCPUs (Intel Xeon).", "Our DFT code, r²SCAN single point, 15 runs: from 8 s (10 atoms, 144 k-points, light settings) to 27 s (20 atoms, 72 k-points, spin-polarised, light settings) on 4 vCPUs (AMD EPYC), summing to 4.1 min.", "Our DFT code, r²SCAN single point (20 atoms, 72 k-points, spin-polarised, light settings): 8 s on 16 vCPUs (AMD EPYC).", "Our DFT code, r²SCAN relaxation (10 atoms, 300 k-points, 7 steps): 9 s on 16 vCPUs (AMD EPYC).", "Our DFT code, r²SCAN single point with band energies (10 atoms, 384 k-points, bands at 297 k-points): 11 s on 16 vCPUs (AMD EPYC).", "Our DFT code, r²SCAN single point with density of states (10 atoms, 150 k-points, 1,200-point k-mesh for the density of states): 11 s on 16 vCPUs (AMD EPYC).", "Our DFT code, r²SCAN+SOC single point with density of states (10 atoms, 150 k-points, 1,200-point k-mesh for the density of states): 23 s on 16 vCPUs (AMD EPYC).", "Together these used 34 vCPU-minutes."]}}